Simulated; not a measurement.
{"formula": "La2Rh2O7", "space_group": "Fd-3m", "property": "magnetic ground state among collinear orders", "method": {"name": "r²SCAN", "program": "dft", "known_error": "On oxides and halides that come out as metals without a U in our tests, it told rightly whether a magnet has a net moment or is an antiferromagnet in 25 of 44, and gave moments to 32 of 38 that have no magnetic order. Its competing phases and elements may have used any of our builds. Put on one zero, their energies agreed within 0.13 meV per atom in nine of ten, but about one magnetic run in fifty ended in another state."}, "notes": ["The moments are spins alone, and a site's is that within a sphere whose radius is about 0.4 of its atom's shortest bond. That holds only a third to three quarters of a 4d or 5d ion's spin.", "A label such as O2 counts that element's sites, in the structure's order.", "Without a U, r²SCAN can turn an insulating oxide or halide with moments into a metal.", "r²SCAN can give a metal moments that are too large, or that the real one lacks, and can choose the wrong order."], "caution": "Some of these results are doubtful; see the notes after them.", "values": {"magnetic_order": "ferromagnetic", "kind_of_order_is_decided_in_this_method": true, "net_moment_μB_per_formula_unit": 2.0, "magnetisation_T": 0.16, "site_moments_μB": {"Rh": 0.54, "O2": 0.11}, "spin_polarisation_at_fermi_level_percent": -99, "whole_band_gap_of_the_insulating_spin_eV": 1.49, "list_of_orders": [{"order": "parallel spins", "energy_meV_per_magnetic_atom": 0}, {"order": "spins opposed in none of the Rh–Rh pairs at 3.70 Å and half at 6.41 Å (0.5 μB on only 3/4 of the Rh)", "energy_meV_per_magnetic_atom": 8.4}, {"order": "spins opposed in 1/3 of the Rh–Rh pairs at 3.70 Å and 2/3 at 6.41 Å", "energy_meV_per_magnetic_atom": 18.0}, {"order": "spins opposed in 2/3 of the Rh–Rh pairs at 3.70 Å and 1/3 at 6.41 Å (0.4 μB on Rh)", "energy_meV_per_magnetic_atom": 34}]}, "structure": {"origin_choice": 2, "cell": {"a": 10.461}, "sites": [["La", "16c", 0, 0, 0], ["Rh", "16d", 0.5, 0.5, 0.5], ["O", "8a", 0.125, 0.125, 0.125], ["O", "48f", 0.4222, 0.125, 0.125]], "relaxed_in": "r²SCAN", "starting_structure": "a calculated one from the Alexandria database"}, "ground_state": {"method": "r²SCAN", "program": "dft", "energy_above_hull_meV_per_atom": 25}, "notes_on_the_results": {"notes": ["By their coarse meshes of k-points, the list's energies can be several meV off.", "The polarisation is averaged over about 0.1 eV, and is negative since it favours the minority spin.", "This is the lowest state found from six collinear starts. The list's distances and energies, per Rh, are from rougher runs with fewer k-points, on the structure relaxed from parallel spins. With the two compared states relaxed and with the full k-points, the best other state lies 6.5 meV per Rh higher. The list leaves out further states, from +43 up.", "The Rh ions lie on a symmetry axis and, by a rough count from the net moment, may have their d level partly filled, and no run started from a Jahn–Teller distortion that alternates from ion to ion. So r²SCAN could have missed a gap that needs such a distortion, or an order of the orbitals or charges.", "It is a half-metal, with its gap in the majority spin.", "The ground state leaves out spin–orbit coupling, which is strong on Rh, and can change or remove the moments, and with them the order and any gap."]}}